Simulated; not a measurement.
{"formula": "YZnGa", "space_group": "Immm", "property": "orbital make-up of the electronic states", "method": {"name": "r²SCAN, with Löwdin's projections of the states", "program": "our DFT code", "known_error": "In our tests on 61 crystals, our DFT code and VASP agreed within 0.05 eV on a centre and 1 point on a share nine times in ten, but another choice of orbitals often changes a share by 10 to 60% of itself, and typically moves a centre by 0.1 eV, or by 0.3 for an early metal's d and 0.7 for a metal's p."}, "notes": ["Our DFT code projects the states on free atoms' orbitals, made orthogonal by Löwdin's method, and our own script averages over energy, so counts and shares are approximate.", "A shell's centre is the mean energy of the middle 80% of its filled states, over all its element's atoms, and its marks are the means around their 10% and 90% points. Its count includes its share of the bonds, so a formally empty shell has one too.", "In our tests against measurement (in arXiv:1505.05245 and arXiv:2007.11150), r²SCAN put the d states of Zn and Cd 1.6 to 3.2 eV too high.", "Energies are from the Fermi level, and states are counted down to −17 eV. A shell may have gaps between its marks, so its centre is a mean and needn't be a level. Weight in a distant band can pull a mark far out, and the centre too.", "Densities of states are of both spins, and are converged to about 5%, except beside narrow peaks and in dips. Those at the Fermi level are averaged over about 0.1 eV, so beside a steep edge they take in its tail.", "The rest of the states lies in shells that aren't named, such as most elements' outer s, or in no orbital, as between the atoms. Most metals' empty p shells aren't projected on, so their neighbours' counts and shares take in part of that weight.", "The d shell of Y is wide enough to take in part of the neighbours' states, so its weight in the filled states and at the Fermi level can be too high."], "caution": "The crystal's structure or ground state is in some doubt; see the notes after the results.", "values": {"filled_shells": {"Y 4d": {"electrons_per_atom": 2.3, "centre_eV": -2.11, "lower_mark_eV": -6.4, "upper_mark_eV": -0.2}, "Zn 3d": {"electrons_per_atom": 9.9, "centre_eV": -7.47, "lower_mark_eV": -7.8, "upper_mark_eV": -7.1}, "Ga 4s": {"electrons_per_atom": 1.2, "centre_eV": -6.77, "lower_mark_eV": -8.7, "upper_mark_eV": -3.0}, "Ga 4p": {"electrons_per_atom": 2.8, "centre_eV": -2.41, "lower_mark_eV": -6.2, "upper_mark_eV": -0.7}}, "states_at_the_fermi_level_per_eV_per_atom": 0.57, "mean_states_per_eV_per_atom_in_ranges_from_the_fermi_level": {"−1.5 to 0 eV": 0.55, "−0.3 to 0 eV": 0.5, "0 to 0.3 eV": 0.53, "0 to 1.5 eV": 0.42}, "shares_at_the_fermi_level_percent": {"Y 4d": 70, "Ga 4p": 16, "Zn 3d": 1, "Ga 4s": 1, "the rest": 13}, "states_at_the_fermi_level_per_eV_per_atom_of_its_element": {"Y 4d": 1.2, "Zn 3d": 0.018, "Ga 4s": 0.009, "Ga 4p": 0.28}}, "structure": {"cell": {"a": 4.339, "b": 7.355, "c": 7.551}, "sites": [["Y", "4g", 0, 0.2523, 0], ["Zn", "4i", 0, 0, 0.3336], ["Ga", "4j", 0.5, 0, 0.167]], "relaxed_in": "r²SCAN", "starting_structure": "a calculated one from the Alexandria database"}, "ground_state": {"method": "r²SCAN", "program": "our DFT code", "energy_above_hull_meV_per_atom": 38, "magnetic_order": "none"}, "notes_on_the_results": {"notes": ["Within 1.5 eV of the Fermi level the density of states, per eV and atom and averaged over about 0.1 eV, is highest (0.75) at −0.95 eV. It stays above half of that from −2.28 to +0.62 eV, which reaches beyond those 1.5 eV. Within 1.5 eV of the Fermi level it is lowest (0.31) at +0.85 eV.", "The remaining notes are on the crystal's structure and ground state.", "The crystal's relaxation began in space group C2/m with 6 atoms in the primitive cell, and ended within 0.03 Å of the higher symmetry of space group Immm.", "The crystal lies 38 meV per atom above another structure of this formula, one built by analogy with a form of ErZnGa, in space group P6_3mc.", "Another structure of this formula, one from the Materials Project in space group P6_3/mmc, lies 13 meV per atom below the crystal."]}, "run_times": {"this_property": ["Our DFT code, r²SCAN single point with density of states (6 atoms, 10×10×10 k-mesh, 18×18×18 k-mesh for the density of states): 65 s on 16 vCPUs (Intel Xeon)."]}}